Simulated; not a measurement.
{"step": "CH3C* → CH3* + C*", "face": "IrSi(011)", "about": "Part of a network of reactions for the thermal atomic layer deposition of IrSi on itself. The slab was cut from the crystal at rev-vdW-DF2's lattice (a = 5.556, b = 3.295, c = 6.265 Å), and is 7.4 Å thick, with its lowest 50% of atoms held and Si outermost. In rev-vdW-DF2 it had the lowest surface energy, by only 1 to 3%, of 38 endings of 9 low-index faces that aren't polar, each in its smallest cell, at chemical potentials midway between those of the film's equilibria with its two neighbouring solids. In rev-vdW-DF2's tests of this slab with Cl, CO and an adatom, a finer k-mesh than the energies' moved an energy of adsorption by up to 0.03 eV (1.6%), and more held layers by 0.07 eV (4.1%), where the percentages are of those energies' mean size.", "method": "Plane-wave PAW DFT in our DFT code. rev-vdW-DF2 made the structures and vibrations, from starts that learned potentials proposed, and r²SCAN+rVV10, optB88-vdW and RPBE are single points on those structures. optB88-vdW is close kin to rev-vdW-DF2, so their agreement shows little, and RPBE has no dispersion, so it binds large fragments too weakly. A star marks what is adsorbed. Each fragment is alone in its cell on a clean face, where a film that grows is crowded and rough. Energies are electronic, with no zero-point energy unless they say so. The slab is Ir48Si48, with its lowest 48 atoms held, in a cell of 1.57 nm² by 22.5 Å, with a dipole correction. Its k-mesh is 2×2 shifted for structures and 2×2 shifted for energies, which are extrapolated from a Gaussian smearing of 0.2 eV. Each energy had a search for lower electronic states. rev-vdW-DF2's also tested for a magnet, and the other methods have spin only where it found one. Wavenumbers are with the slab held still, so by the reduced mass the stretch of a bond to one of its atoms is too low, by up to about half where that atom is much the lighter. Reactants and products are each at their lowest found, and apart, from runs that aren't among those timed here. Atoms count as bonded within 1.22 times the sum of their covalent radii plus 0.1 Å, and hollows of different stacking aren't told apart.", "search": "The learned potential PET-MAD began 18 scans and 40 guesses with the bonds half made, and refined the lowest, which it also tried at 24 other places. Another learned potential climbed from 32 copies of the lowest tops. DFT tried 2 of the lowest paths, and a lower one may exist. Moves between sites and conformers are taken to be faster than the step. One calculator jumped between all these structures, which is the likely cause of any warning on its trajectory's energy.", "known_errors": ["Against 15 barriers of small molecules on Ru, Rh, Ir and NiAl, derived from measurements (three are those of functionals that match molecular beams, one of them RPBE), the mean absolute error was 0.41 eV (46% of the mean size) in rev-vdW-DF2, 0.50 (55%) in r²SCAN+rVV10, 0.35 (39%) in optB88-vdW and 0.16 (18%) in RPBE. On average rev-vdW-DF2 put the 7 from the gas 0.56 eV (77%) too low, the 5 splittings on the surface 0.29 eV (31%) too low and the 3 recombinations 0.28 eV (22%) too high. In rev-vdW-DF2, 29 differences between them of over 0.2 eV (0.87 on average) were 58% off, and 86% had the right sign. So rev-vdW-DF2 missed our pass mark (0.2 eV and 25%, with differences under 50% off and 85% right in sign). RPBE met it. Trends between faces are barely tested. No measured case had a halogen, a precursor or a large ligand, or was on Mo or a silicide.", "A random 162 steps were searched again on PET-MAD alone, about three times as hard and from another seed. In rev-vdW-DF2 its top was over 0.1 eV lower (about 14% of a typical barrier) in 24, and that much higher in 11. Only 10 of the lower ones were converged saddles that lead to the products, and those were at most 0.5 eV lower.", "As a test of the program alone, VASP made r²SCAN+rVV10 single points on the same structures for 1099 steps of smaller fragments without spin. Its barriers differed from our DFT code's by a mean 0.004 eV (0.6% of their mean size), and by at most 0.03."], "outcome": "The top is a saddle that was converged on DFT's forces, with a negative curvature along its mode. DFT relaxations from its two sides gave the structures before and after it. Those could stop at 0.05 eV/Å, so either may be a shelf and no true minimum.", "top_above_the_reactants_eV": {"rev-vdW-DF2": 2.13, "r²SCAN+rVV10": 2.08, "optB88-vdW": 2.24, "RPBE": 2.15, "range": "0.16 eV, 7% of their mean size (0.16 eV without RPBE)"}, "reaction_energy_eV": {"rev-vdW-DF2": 0.51, "r²SCAN+rVV10": 0.23, "optB88-vdW": 0.6, "RPBE": 0.5, "range": "0.37 eV, 80% of their mean size (0.37 eV without RPBE)", "signs": "agree"}, "rates": {"about": "By transition-state theory, at kT/h over the highest in free energy of the top and the two sides, with no tunnelling, diffusion or count of equivalent paths. Where two fragments meet, a constant is per site, and is to be multiplied by both coverages. The adsorbate's atoms vibrate harmonically on a rigid slab, with imaginary modes and those under 50 cm⁻¹ raised to that, which understates the entropy of what is loosely bound.", "°C": [200, 300, 400], "forward": {"rev-vdW-DF2_zero_point_change_to_the_top_eV": -0.09, "rev-vdW-DF2_prefactor_over_the_top_at_300_°C_per_s": "3.3e+12", "log10_rate_constant_per_s": {"rev-vdW-DF2": [-9.3, -5.4, -2.7], "r²SCAN+rVV10": [-8.8, -5.0, -2.3], "optB88-vdW": [-10.4, -6.4, -3.5], "RPBE": [-9.5, -5.6, -2.8], "range": [1.6, 1.4, 1.2], "range_without_RPBE": [1.6, 1.4, 1.2]}}, "backward": {"rev-vdW-DF2_zero_point_change_to_the_top_eV": -0.03, "rev-vdW-DF2_prefactor_over_the_top_at_300_°C_per_s": "3.8e+12", "log10_rate_constant_per_s": {"rev-vdW-DF2": [-4.4, -1.4, 0.7], "r²SCAN+rVV10": [-6.8, -3.4, -1.0], "optB88-vdW": [-4.5, -1.5, 0.6], "RPBE": [-4.7, -1.6, 0.5], "range": [2.4, 2.0, 1.7], "range_without_RPBE": [2.4, 2.0, 1.7]}}}, "in_rev-vdW-DF2": {"apart": {"CH3C*": "C to 2 Ir", "CH3*": "C to 1 Si", "C*": "C to 2 Ir and 2 Si"}, "along_the_path": {"before": {"eV_against_the_top_on_the_structures_mesh": -1.66, "parting_C1–C2_Å": 1.5, "bonded": "C to 2 Ir and 1 Si"}, "top": {"eV_against_the_top_on_the_structures_mesh": 0.0, "parting_C1–C2_Å": 2.05, "bonded": "C to 2 Ir and 2 Si; C to 1 Si"}, "after": {"eV_against_the_top_on_the_structures_mesh": -1.18, "parting_C1–C2_Å": 2.98, "bonded": "C to 2 Ir and 2 Si; C to 1 Si"}}, "at_the_top": {"bonds_to_the_slab_Å": {"C1–Si(s)": [1.88, 2.0], "C1–Ir(s)": [2.02, 2.14], "C2–Si(s)": [2.1]}, "own_bonds_Å": {"C2–H3": 1.1, "C2–H4": 1.1, "C2–H5": 1.1}, "bader_charge_e": -1.44, "bader_charges_e": {"C1": -1.23, "C2": -0.41, "H3": 0.06, "H4": 0.06, "H5": 0.08}, "work_function_eV": {"clean": 4.95, "with_it": 4.59}, "d_band_centre_of_the_bonded_atoms_when_clean_eV": -2.11, "largest_move_of_a_slab_atom_Å": 0.22, "wavenumbers_cm-1": "412i 109 140 339 359 386 619 729 758 1158 1346 1396 2913 3015 3047", "structure_Å": "C1 0.00 0.00 0.71; C2 -0.97 -1.01 2.21; H3 -2.00 -0.66 2.39; H4 -0.80 -2.06 2.51; H5 -0.28 -0.39 2.80; Ir(s) -0.91 0.73 -0.94; Ir(s) 1.12 -1.18 -0.67; Si(s) -1.17 -1.53 0.18; Si(s) 1.39 1.16 0.22"}}, "run_times": ["a search for a fragment's poses with the learned potential PET-MAD (101 atoms): 187 s on 16 vCPUs (AMD EPYC).", "a search for a step's saddles with the learned potential PET-MAD (101 atoms): 1,927 s on 16 vCPUs (Intel Xeon).", "rev-vdW-DF2 search for a saddle and its ends in our DFT code, with the learned potential PET-MAD choosing the steps (101 atoms): 1,816 s on 16 vCPUs (Intel Xeon).", "rev-vdW-DF2 relaxation of a slab in our DFT code (96 atoms): 55 s on 16 vCPUs (AMD EPYC).", "rev-vdW-DF2 single point on a slab in our DFT code, with a search for lower electronic states, 3 runs (96 to 101 atoms): 24 to 354 s each on 16 vCPUs (AMD EPYC, Intel Xeon).", "r²SCAN+rVV10 single point on a slab in our DFT code, with a search for lower electronic states, 2 runs (96 to 101 atoms): 126 to 131 s each on 16 vCPUs (AMD EPYC).", "optB88-vdW single point on a slab in our DFT code, with a search for lower electronic states, 2 runs (96 to 101 atoms): 24 to 97 s each on 16 vCPUs (AMD EPYC, Intel Xeon).", "RPBE single point on a slab in our DFT code, with a search for lower electronic states, 2 runs (96 to 101 atoms): 22 to 110 s each on 16 vCPUs (AMD EPYC, Intel Xeon).", "searches for saddles and their ends with a learned potential, and not DFT (101 atoms): 10 s on one shared H100.", "rev-vdW-DF2 force constants of an adsorbate by finite differences in our DFT code (101 atoms): 552 s on 16 vCPUs (AMD EPYC)."]}